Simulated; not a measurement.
{"formula": "C16H11FeNO5S2", "space_group": "P-1", "property": "relaxed structure and formation energy", "method": {"name": "r²SCAN+rVV10", "program": "dft", "known_error": "On molecular and organic crystals with hydrogen in our tests, none with a Hubbard U, it put 14 formation energies 0.1 eV per atom below their measured enthalpies, and made volumes 5% too small, on average. Its competing phases and elements may have used any of our builds. Put on one zero, their energies agreed within 0.13 meV per atom in nine of ten, but about one magnetic run in fifty ended in another state."}, "notes": ["The hull is built from a list of measured and predicted phases of these elements, in the same method. Most of those were relaxed by a learned potential and then loosely by DFT, which in a few left the potential's cell as it was.", "In our tests the cohesive energies of 22 transition metals missed by 0.4 eV per atom on average, and a compound carries its elements' errors in proportion.", "The formation energy leaves out zero-point energy, which matters with so much hydrogen.", "The cohesive energy is relative to free atoms, and not to free molecules.", "An organic compound can lie far above the hull and still keep, since its bonds change only over high barriers.", "The groups are judged by their atoms' distances, and leave out bonds to metals.", "A label such as H1 counts that element's sites, in the structure's order.", "Our list of phases has no other structure of this formula, so none was compared.", "In a crystal of molecules, the gap in r²SCAN+rVV10 was typically 35 to 45% narrower than by G₀W₀ in our tests."], "values": {"formation_energy_eV_per_atom": -0.202, "energy_above_hull_meV_per_atom": 314, "cohesive_energy_eV_per_atom": 5.18, "band_gap_eV": 2.54, "gap_is_direct": false, "least_direct_gap_eV": 2.61, "density_g_per_cm3": 1.71, "volume_Å3_per_atom": 11.24, "magnetic_order": "none", "covalent_groups_of_non_metals_per_formula_unit": {"C12H11NOS2": 1, "CO": 4}, "dimensions_of_bonding": 0, "is_polar": false, "nearest_neighbours_Å": {"H–C": 1.08, "C–O": 1.14, "N–C": 1.33, "C–C": 1.36, "C–S": 1.74, "Fe–C": 1.77}, "neighbours": {"N": "2 C at 1.33 and 1.34 Å (118° apart)", "H1, H2, H3, H4, H5, H6, H7, H8, H9, H10 and H11": "1 C at 1.08 to 1.09 Å", "Fe": "6 C (4 at 1.77 to 1.80 and 2 at 2.12 to 2.14 Å)", "C1 and C5": "1 H at 1.09 Å, 2 C at 1.41 to 1.48 Å (C–C–C 123 to 124°) and 1 Fe at 2.12 to 2.14 Å", "C2": "1 N at 1.34 Å and 2 C at 1.40 and 1.47 Å", "C3": "1 H at 1.09 Å, 1 N at 1.33 Å and 1 C at 1.39 Å (N–C–C 124°)", "C4, C7, C8 and C12": "1 H at 1.08 to 1.09 Å and 2 C at 1.36 to 1.45 Å (C–C–C 118 to 124°)", "C6, C9, C11 and C14": "1 O at 1.14 to 1.15 Å and 1 Fe at 1.77 to 1.80 Å (O–C–Fe 176 to 179°)", "C10": "1 O at 1.24 Å and 2 C at 1.45 and 1.48 Å", "C13 and C16": "2 H at 1.09 Å (109 to 110° apart), 1 C at 1.51 Å and 1 S at 1.81 to 1.82 Å (C–C–S 107 to 108°)", "C15": "1 C at 1.36 Å and 2 S at 1.74 Å", "O1, O2, O3, O4 and O5": "1 C at 1.14 to 1.24 Å", "S1 and S2": "2 C at 1.74 to 1.82 Å (96° apart)"}, "lowest_mixture_of_other_formulas": [{"formula": "C", "share_of_atoms": 0.431}, {"formula": "H2O", "space_group": "R-3", "share_of_atoms": 0.25, "formation_energy_eV_per_atom": -1.067, "structure_is_from": "the Materials Project"}, {"formula": "(NH4)2CO3·H2O", "space_group": "Pnma", "share_of_atoms": 0.236, "formation_energy_eV_per_atom": -0.855, "structure_is_from": "OQMD"}, {"formula": "FeS2", "space_group": "Pnnm", "share_of_atoms": 0.083, "formation_energy_eV_per_atom": -0.57, "structure_is_from": "the Materials Project"}], "energy_above_that_mixture_meV_per_atom": 314}, "structure": {"cell": {"a": 7.203, "b": 9.912, "c": 11.826, "alpha": 82.67, "beta": 75.53, "gamma": 84.56}, "sites": [["N", "2i", 0.0762, 0.397, 0.2373], ["H", "2i", 0.0267, 0.8766, 0.5694], ["H", "2i", 0.0697, 0.2873, 0.6869], ["H", "2i", 0.1339, 0.5892, 0.1535], ["H", "2i", 0.1893, 0.1656, 0.1706], ["H", "2i", 0.2108, 0.6777, 0.4939], ["H", "2i", 0.1949, 0.3642, 0.9251], ["H", "2i", 0.2519, 0.4224, 0.5052], ["H", "2i", 0.2953, 0.4812, 0.9915], ["H", "2i", 0.3175, 0.9776, 0.0766], ["H", "2i", 0.3432, 0.5208, 0.759], ["H", "2i", 0.4489, 0.4738, 0.1862], ["Fe", "2i", 0.1726, 0.9067, 0.7519], ["C", "2i", -0.0031, 0.8256, 0.6584], ["C", "2i", 0.0196, 0.6757, 0.6653], ["C", "2i", 0.0539, 0.5326, 0.2328], ["C", "2i", 0.0619, 0.3975, 0.678], ["C", "2i", 0.1187, 0.1046, 0.2499], ["C", "2i", 0.1275, 0.7746, 0.8713], ["C", "2i", 0.1396, 0.6139, 0.571], ["C", "2i", 0.1615, 0.473, 0.5777], ["C", "2i", 0.1621, 0.0284, 0.8509], ["C", "2i", 0.2119, 0.966, 0.2664], ["C", "2i", 0.2225, 0.0351, 0.6277], ["C", "2i", 0.3177, 0.9137, 0.1582], ["C", "2i", 0.3275, 0.4056, 0.929], ["C", "2i", 0.4041, 0.8255, 0.7034], ["C", "2i", 0.4161, 0.7893, 0.1526], ["C", "2i", 0.4382, 0.4624, 0.809], ["O", "2i", 0.1056, 0.6916, 0.9489], ["O", "2i", 0.1518, 0.1074, 0.9156], ["O", "2i", 0.2012, 0.9015, 0.3646], ["O", "2i", 0.2635, 0.1156, 0.5496], ["O", "2i", 0.4496, 0.2333, 0.3228], ["S", "2i", 0.4506, 0.6798, 0.2734], ["S", "2i", 0.4797, 0.2699, 0.9832]], "relaxed_in": "r²SCAN+rVV10", "before_relaxation": {"source": "a measured one from the Crystallography Open Database", "space_group": "P-1", "cell": {"a": 7.467, "b": 10.255, "c": 12.199, "alpha": 82.16, "beta": 73.35, "gamma": 82.55}, "sites": [["N", "2i", 0.0677, 0.3904, 0.2363], ["H", "2i", 0.0041, 0.87, 0.5862], ["H", "2i", 0.0766, 0.314, 0.6829], ["H", "2i", 0.1061, 0.5747, 0.1646], ["H", "2i", 0.1898, 0.1622, 0.184], ["H", "2i", 0.1988, 0.6706, 0.5048], ["H", "2i", 0.2212, 0.3678, 0.92], ["H", "2i", 0.2354, 0.4368, 0.5148], ["H", "2i", 0.2971, 0.4693, 0.9758], ["H", "2i", 0.3166, 0.9684, 0.0872], ["H", "2i", 0.3633, 0.5077, 0.7672], ["H", "2i", 0.4639, 0.4937, 0.1852], ["Fe", "2i", 0.1688, 0.9019, 0.749], ["C", "2i", 0.0002, 0.8253, 0.6612], ["C", "2i", 0.0216, 0.6779, 0.6671], ["C", "2i", 0.0431, 0.5239, 0.2339], ["C", "2i", 0.0657, 0.4088, 0.6768], ["C", "2i", 0.1192, 0.1068, 0.2473], ["C", "2i", 0.1278, 0.7735, 0.8695], ["C", "2i", 0.1363, 0.6179, 0.573], ["C", "2i", 0.1565, 0.4807, 0.5788], ["C", "2i", 0.1659, 0.0221, 0.8458], ["C", "2i", 0.2074, 0.9688, 0.265], ["C", "2i", 0.2156, 0.0308, 0.6282], ["C", "2i", 0.3134, 0.9145, 0.1584], ["C", "2i", 0.3329, 0.4008, 0.9251], ["C", "2i", 0.3999, 0.8181, 0.6937], ["C", "2i", 0.4098, 0.792, 0.1538], ["C", "2i", 0.4439, 0.4534, 0.8075], ["O", "2i", 0.1055, 0.697, 0.9468], ["O", "2i", 0.1584, 0.0956, 0.9076], ["O", "2i", 0.1971, 0.9072, 0.3599], ["O", "2i", 0.2526, 0.1104, 0.5541], ["O", "2i", 0.4563, 0.2385, 0.3386], ["S", "2i", 0.4401, 0.6855, 0.2717], ["S", "2i", 0.4818, 0.2679, 0.9792]]}}, "measured": ["Measured at an unlisted temperature: a = 7.467 Å, b = 10.255 Å, c = 12.199 Å, α = 82.16°, β = 73.35° and γ = 82.55° (Organometallics, 2000; COD 4077575). The relaxed volume is 8.3% smaller. In the measured cell, the relaxed fractional coordinates put every atom but H within 0.23 Å of its measured place, and every H within 0.28 Å. A measured place of H is often rough, above all where it was found with X-rays, which hardly see H and put it too near the atom that it is bonded to. One C atom's nearest O in the measured crystal lies at 1.12 Å, and in the relaxed one those two lie 1.15 Å apart. Either the calculation or the measurement may be at fault, since published coordinates are often much less sure than the cell."], "notes_on_the_results": {"notes": ["DFT reaches this structure both by itself and after a learned potential has taken the relaxation's first steps. No distortion of lower symmetry was looked for, except any that an order of spins or orbitals brings, so the crystal may be unstable against one.", "Its volume ends 8% smaller than in the measured structure from which it began. The calculation leaves out thermal and zero-point expansion.", "The strongest bonds, judged by their lengths, form separate FeC₁₆O₅NH₁₁S₂ groups, and the shortest contact between those is H–H at 2.31 Å. Between atoms other than H it is O–O at 2.84 Å.", "The formation energy is relative to N₂ molecules, H₂ molecules, ferromagnetic bcc Fe, graphite, O₂ molecules and orthorhombic S₈.", "The FeS₂ in the mixture lies 7 meV per atom below its usual form, which is in space group Pa-3 (COD 7700358).", "No moments survive from a start with parallel spins.", "The band gap is indirect, from the zone-boundary point k = (0, 0.5, 0.5) to the zone-boundary point k = (0.5, 0.5, 0.5). The least direct gap lies at the zone-boundary point k = (0.5, 0.5, 0.5). Here k is in the reciprocal axes of the conventional cell."]}, "run_times": {"relaxation_and_ground_state": ["The learned potential PET-OMat, first guess at the structure, which DFT may not use (72 atoms): 38 s on 4 vCPUs (AMD EPYC).", "r²SCAN+rVV10 single point, 2 runs (72 atoms, 12 k-points, spin-polarised): 22 to 31 s each on 16 vCPUs (Intel Xeon).", "r²SCAN+rVV10 relaxation, 4 runs (72 atoms): from 22 s (18 k-points, 2 steps) to 69 s (12 k-points, 16 steps) on 16 vCPUs, summing to 2.8 min.", "r²SCAN+rVV10 single point with band energies, 2 runs (72 atoms, 18 k-points): 34 s (bands at 46 k-points) and 36 s (bands at 68 k-points) on 16 vCPUs (Intel Xeon).", "Together these used 80 vCPU-minutes."]}}